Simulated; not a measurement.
{"formula": "BaMoO3(SeO3)", "space_group": "P2_1/c", "property": "point defect", "of": {"defect": "N on O's site", "site": ["O", "4e", 0.0611, 0.0173, 0.2254]}, "method": {"name": "HSE06 supercell at one k-point, with the atoms held where r²SCAN left them after a search in PBEsol, and corrected for its size", "program": "VASP 6.6.1, with our DFT code for the band gap and the permittivities, and pydefect 0.10.1 for the correction"}, "notes": ["In such a compound of Mo, HSE06's gap may be too wide as well as too narrow, and the levels' depths err with it.", "The remaining notes are on the crystal's structure and ground state.", "In a wide-gap oxide of Ti, V, Nb, Ta, Mo or W, the gap in r²SCAN is typically 0 to 15% below the measured edge of absorption, by our tests."], "caution": "Some of these results are doubtful; see the notes after them.", "structure": {"cell": {"a": 6.274, "b": 10.217, "c": 8.399, "beta": 95.21}, "sites": [["Ba", "4e", 0.2335, 0.1906, 0.0124], ["Mo", "4e", 0.2731, 0.5793, 0.2319], ["Se", "4e", 0.2084, 0.6025, 0.8243], ["O", "4e", 0.0611, 0.0173, 0.2254], ["O", "4e", 0.0834, 0.7388, 0.7409], ["O", "4e", 0.1058, 0.6137, 0.0043], ["O", "4e", 0.3114, 0.088, 0.6982], ["O", "4e", 0.3163, 0.5894, 0.4414], ["O", "4e", 0.4927, 0.153, 0.3258]], "relaxed_in": "r²SCAN", "starting_structure": "a calculated one from the Materials Project"}, "values": {"host_band_gap_eV": 4.42, "stable_charges": [3, 1, -1], "further_charges_may_be_stable": true, "transition_levels": [{"charges": "+3/+1", "above_valence_band_eV": 1.13, "below_conduction_band_eV": 3.29}, {"charges": "+1/-1", "above_valence_band_eV": 2.12, "below_conduction_band_eV": 2.31}]}, "ground_state": {"method": "r²SCAN", "program": "our DFT code", "energy_above_hull_meV_per_atom": 0, "magnetic_order": "none"}, "notes_on_the_results": {"notes": ["Charges from +3 to −1 were calculated, in a supercell of 72 atoms whose images lie 10.0 Å apart. There, at one mean-value k-point, away from Γ, VASP relaxed 17 defect structures with PBEsol, and then, with r²SCAN, the best at each charge that the defect held. A relaxation stops, often at its first step in the second functional, once it is predicted to gain under 4 meV more in the first or 8 meV in the second, and that gain is counted. One that runs out of steps may have up to 50 meV left. The size correction (after Kumagai and Oba) uses a static permittivity of 10.4 to 14.5 by axis. Of three sites it is on the one that is lowest at a charge of −1, by 0.08 and 0.18 eV in PBEsol. Its other charges were started only there, and on another site its levels may differ. Of the six sites that O has, only three were calculated.", "VASP then ran HSE06 on five of the defect's structures and on the perfect cell, with the atoms held. Those are the states that were stable in r²SCAN or might become so, and the hybrid hasn't tested any other charge. The valence-band top is the perfect cell's highest level, moved by r²SCAN's step from its k-point to the true top, and the gap of 4.4 eV is HSE06's by our DFT code.", "As the Fermi level rises through the gap, the defect's charge goes from +3 to +1, then −1. (+3/+1) lies 1.13 eV above the valence-band top and 3.29 eV below the conduction-band bottom. It takes more than one electron at once (negative U), and there the charge +2 lies 0.12 eV higher. (+1/−1) lies 2.12 eV above the valence-band top and 2.31 eV below the conduction-band bottom. It takes more than one electron at once (negative U), and there the charge 0 lies 0.13 eV higher.", "Counting from the valence-band top, the study from r²SCAN's energies, in the same gap, has (+3/+1) at 1.09 eV; (+1/0) at 1.96 eV; (0/−1) at 1.97 eV.", "At a charge of −1, it has 1 Se at 1.68 Å and 1 Mo at 2.13 Å, where O had 1 Se at 1.70 Å and 1 Mo at 2.25 Å. At a charge of +1, it has 1 O at 1.47 Å, 1 Se at 1.85 Å and 1 Mo at 2.13 Å, where O had 1 Se at 1.70 Å and 1 Mo at 2.25 Å, and lies 0.7 Å off the site, and 2 O atoms have moved 0.7 Å off their sites. At a charge of +3, it has 1 O at 1.19 Å, where O had 1 Se at 1.70 Å and 1 Mo at 2.25 Å (of which 1 Mo is now 3.37 Å away and 1 Se is now 2.04 Å away), and lies 1.3 Å off the site, and one Se atom has moved 1.3 Å away from the defect's site.", "At a charge of +3 at least one starting structure didn't settle, or rearranged the whole cell, and is left out.", "No charge more positive than +3 was calculated, though it may reach one, so a level may be missing. Only the nearest neighbours are listed, so longer bonds may be left out."], "on_the_method": {"known_error": "Only two deep acceptors' levels were checked, which were 0.06 and 0.13 eV deeper than measured."}}, "run_times": {"this_property": ["Our DFT code, r²SCAN single point (36 atoms, 24 k-points): 34 s on 4 vCPUs (AMD EPYC).", "Our DFT code, HSE06 single point with band energies (36 atoms, 12 k-points, bands at 2 k-points): 4.0 min on 16 vCPUs (AMD EPYC).", "Our DFT code, r²SCAN single point with band energies (36 atoms, 45 k-points, bands at 4 k-points): 14 s on 16 vCPUs (AMD EPYC).", "Our DFT code, r²SCAN DFPT Γ-point phonons, permittivity and Born charges with their ground state (36 atoms, 24 k-points, further k-points of its own for the field's response): 2.3 min on 16 vCPUs (AMD EPYC).", "pydefect, finite-size charge corrections, 22 runs: 2 to 4 s each on 4 vCPUs (AMD EPYC), summing to 59 s.", "Its runs, timed or not, include those on the perfect crystal, and the semilocal search for the defect's structures."]}}